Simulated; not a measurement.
{"material": "amorphous SiO₂/largely crystalline HfO₂ with an oxide layer of 75% Ti and 25% Hg", "family": "dipole layers between amorphous silica and largely crystalline hafnia", "design": {"dopant": "Ti", "codopant": "Hg", "share": 25}, "added_cations_1e14_per_cm2": {"Hg": 1.81, "Ti": 5.44}, "method": "Learned potentials made this structure. NEP89 quenched the two films, and PET-MAD relaxed them, and then, with every mass set to 25 u, melted the middle of the stack at 5000 K, held it at 3200 K for 4.5 ps, cooled it to 1400 K in 9 ps and then to 100 K, and relaxed it. r²SCAN at 500 eV (PAW, Γ point, dipole correction) then relaxed it for up to 12 steps, towards 0.12 eV/Å. Atoms tagged 0 stayed where the potentials put them, and those tagged 2 moved as one body. The undoped stacks' and crystalline oxides' values were calculated beforehand in the DFT code, with the same PAW files. A threshold shift is the vacuum step of a blank, which is the same stack with a layer of HfO₂, less this stack's.", "check_against_measurements": "This method missed its check: for six elements, differences between mean shifts were 0.32 V off, where 0.25 was allowed and predicting no change gives 0.44. That supports a large change's direction, and not its size. The other quantities are unchecked. No measured shift was compared for Hg. Measured with Ti alone, in other stacks: about +0.25 V for 1 nm of its oxide (Maeng et al., Applied Physics Letters 96, 082905, 2010).", "limits": "There is no silicon channel, gate metal or fixed charge, and the layer was put at the interface by hand. The potentials have no explicit long-range electrostatics. PET-MAD's energies favour large dipoles more than r²SCAN's do, so it probably exaggerates differences between layers. The slab's free faces can set its gap. The melt's height is fixed by an assumed volume for each oxide, which the added thickness mostly repeats.", "note": "This is one small glass. Its step scatters from glass to glass by 0.6 to 1.2 V, depending on the layer, so only the mean of many is a prediction. A state's shares are as the DFT code divides it among the atoms, and another division would give other shares.", "zero_of_the_shifts": "The blank only adds HfO₂ to HfO₂, which should shift nothing, yet its vacuum step lies 0.26 ± 0.05 V from that of the stack with no layer, for an unknown cause. So the zero of these shifts is unsure by about that much, and those from the blank were mostly more negative than the measured ones.", "threshold_shift_of_all_cells_V": {"mean": -0.39, "standard_error": 0.068, "cells": 112, "mean_from_the_stack_with_no_layer": -0.12}, "r2SCAN": {"vacuum_step_hafnia_less_silica_eV": -0.544, "slab_gap_eV": 0.954, "highest_filled_state_shares": {"Si": 0.0, "O": 0.95, "Hf": 0.05, "Ti": 0.0, "Hg": 0.0}, "lowest_empty_state_shares": {"Si": 0.02, "O": 0.43, "Hf": 0.01, "Ti": 0.01, "Hg": 0.53}, "threshold_shift_V": -0.935, "largest_force_left_eV_per_angstrom": 0.347, "dopants": {"Hg": {"effective_coordination_number": 2.87, "oxygen_bond_angstrom": 2.179, "share_of_its_oxygens_on_Si": 0.83, "share_of_its_oxygens_on_Hf": 0.5}, "Ti": {"effective_coordination_number": 4.11, "oxygen_bond_angstrom": 1.859, "share_of_its_oxygens_on_Si": 0.33, "share_of_its_oxygens_on_Hf": 0.62}}, "Si_O_Si_bridges": 42, "oxygens_on_one_Si": 12, "O_O_bonds": 0}, "structure_from_the_learned_potentials": {"cell_angstrom": [10.5, 10.5, 29.0], "elements": "Si O Si O O O O O O Si O O Si O O O Si O O O Si O O O Si O O O O O Si O Si Si Si Si Si Si O O O O O Si Si O O O Si O O Si O Si Si O O Si O Si O O O O Si O O O O O Si O O Hf O O O O O O O O Hf Hf O Hf O O Hf O O O O O O O O O Hf Hf Hf Hf Hf Hf Hf O Hf O O O O O Hf Hf Hf Hf O O O Hf O O O Hf O O O Hf O O O O O Hf Hf O O O O Hf O Hf O O Ti O O O Ti O Hg O Hg O Ti O O O O O O Ti O Ti Ti O", "tags": "0010100110000100011111110000010100001110001101101101011001100100011011102112212211121121212121122212121112211112112122112222112222121221121212211111111111111111111111", "positions_angstrom": [[4.132, 8.754, 5.924], [2.688, 8.373, 5.223], [8.033, 7.935, 14.154], [7.721, 10.191, 6.286], [8.161, 8.118, 12.518], [3.812, 10.216, 6.532], [1.936, 1.716, 6.043], [5.102, 4.989, 10.351], [1.517, 9.777, 11.296], [5.612, 3.394, 6.636], [0.353, 2.418, 8.133], [10.269, 0.332, 6.639], [8.254, 7.881, 8.46], [9.38, 2.975, 10.242], [8.756, 3.938, 7.895], [3.432, 5.638, 8.343], [9.342, 2.672, 8.726], [2.209, 1.726, 10.808], [2.027, 6.273, 12.404], [4.638, 2.296, 10.247], [3.041, 9.164, 11.114], [6.881, 3.28, 10.886], [8.885, 3.513, 12.65], [1.396, 6.064, 9.813], [0.407, 1.832, 6.594], [3.043, 1.366, 8.312], [9.001, 9.326, 8.443], [4.945, 4.82, 6.213], [0.233, 7.231, 5.544], [9.986, 6.523, 11.516], [9.237, 6.753, 5.983], [3.172, 7.895, 10.073], [8.638, 3.799, 6.268], [2.546, 6.866, 8.968], [3.883, 5.871, 6.788], [1.753, 7.31, 6.07], [0.896, 5.773, 11.352], [7.408, 4.068, 12.24], [3.904, 10.303, 10.323], [9.83, 2.774, 5.767], [2.514, 5.866, 5.892], [5.71, 3.415, 8.241], [10.467, 1.504, 12.014], [1.281, 1.292, 14.755], [7.04, 8.724, 6.066], [6.572, 3.799, 13.584], [9.357, 7.173, 14.702], [8.46, 1.379, 8.248], [5.603, 3.538, 9.895], [7.976, 9.398, 14.881], [4.424, 7.41, 6.813], [8.424, 6.918, 11.464], [5.634, 8.903, 5.262], [3.653, 9.14, 14.276], [10.066, 3.042, 11.687], [9.16, 6.843, 7.606], [8.917, 5.226, 5.555], [3.458, 1.297, 9.876], [8.02, 7.403, 9.963], [3.354, 1.25, 6.744], [6.888, 8.104, 7.588], [7.535, 5.632, 11.835], [7.098, 3.296, 5.971], [4.581, 2.198, 6.232], [8.854, 0.055, 7.398], [0.705, 2.79, 14.606], [2.035, 0.862, 13.372], [1.863, 7.658, 7.69], [4.457, 7.85, 14.718], [3.592, 8.979, 12.614], [1.411, 0.805, 11.877], [8.114, 7.74, 5.32], [9.114, 1.527, 23.723], [6.493, 1.468, 18.548], [7.902, 4.994, 20.097], [6.305, 1.524, 23.773], [9.115, 5.029, 23.721], [7.909, 8.494, 20.096], [1.375, 3.276, 21.962], [3.871, 8.525, 23.724], [6.312, 7.774, 16.804], [10.424, 4.952, 19.608], [3.724, 6.827, 19.47], [10.41, 10.274, 23.35], [7.831, 10.165, 18.013], [3.646, 3.427, 19.545], [3.866, 1.532, 23.719], [2.784, 5.073, 20.25], [7.743, 1.526, 22.25], [6.623, 1.319, 16.454], [3.906, 6.775, 21.764], [2.319, 1.299, 16.027], [9.121, 8.527, 23.724], [2.38, 3.347, 17.961], [2.347, 6.633, 18.02], [3.862, 5.029, 23.725], [6.304, 5.025, 23.774], [3.9, 3.282, 21.764], [6.934, 3.357, 15.51], [5.16, 6.776, 23.35], [6.45, 4.909, 18.538], [2.494, 5.027, 22.248], [8.603, 0.306, 16.12], [9.507, 6.709, 19.673], [6.419, 8.539, 18.621], [6.626, 3.276, 21.96], [10.412, 6.776, 23.346], [10.49, 1.521, 19.75], [4.454, 10.491, 14.738], [5.85, 6.714, 19.401], [10.397, 8.504, 19.613], [9.152, 3.275, 21.767], [9.28, 3.309, 19.503], [1.337, 1.581, 18.235], [7.742, 5.026, 22.25], [3.676, 10.134, 19.442], [9.154, 10.274, 21.766], [1.056, 5.026, 23.771], [7.931, 1.495, 20.077], [9.351, 10.168, 19.541], [1.055, 1.525, 23.777], [6.312, 8.527, 23.776], [6.629, 10.275, 21.958], [5.155, 3.276, 23.348], [10.317, 2.886, 17.591], [5.72, 10.315, 19.518], [6.63, 6.777, 21.963], [5.162, 10.274, 23.348], [1.379, 10.276, 21.962], [3.905, 10.273, 21.767], [8.67, 6.498, 17.843], [9.155, 6.777, 21.764], [6.326, 5.003, 16.52], [2.498, 8.527, 22.25], [2.491, 1.526, 22.251], [2.709, 1.548, 19.986], [7.744, 3.247, 18.06], [1.381, 6.778, 21.956], [4.391, 8.532, 18.405], [10.406, 3.275, 23.35], [4.413, 1.236, 17.924], [7.747, 8.526, 22.251], [1.062, 8.524, 23.773], [2.754, 8.504, 20.238], [2.642, 5.2, 17.037], [0.7, 5.176, 16.274], [0.213, 8.001, 16.746], [10.21, 0.143, 17.562], [10.104, 3.538, 15.887], [8.762, 4.722, 15.651], [6.601, 0.397, 12.351], [4.885, 2.846, 15.467], [3.74, 5.516, 11.688], [3.803, 5.623, 15.822], [9.744, 6.395, 16.284], [2.259, 9.094, 15.13], [0.122, 0.188, 15.173], [8.702, 2.196, 15.42], [6.826, 6.873, 14.356], [2.114, 10.159, 18.062], [0.726, 4.158, 11.594], [1.12, 9.472, 16.523], [5.633, 3.17, 19.399], [4.377, 1.303, 16.037], [5.518, 6.706, 15.624], [4.336, 5.017, 18.332]]}, "structure_after_r2SCAN": {"cell_angstrom": [10.5, 10.5, 29.0], "elements": "Si O Si O O O O O O Si O O Si O O O Si O O O Si O O O Si O O O O O Si O Si Si Si Si Si Si O O O O O Si Si O O O Si O O Si O Si Si O O Si O Si O O O O Si O O O O O Si O O Hf O O O O O O O O Hf Hf O Hf O O Hf O O O O O O O O O Hf Hf Hf Hf Hf Hf Hf O Hf O O O O O Hf Hf Hf Hf O O O Hf O O O Hf O O O Hf O O O O O Hf Hf O O O O Hf O Hf O O Ti O O O Ti O Hg O Hg O Ti O O O O O O Ti O Ti Ti O", "tags": "0010100110000100011111110000010100001110001101101101011001100100011011102112212211121121212121122212121112211112112122112222112222121221121212211111111111111111111111", "positions_angstrom": [[4.132, 8.754, 5.924], [2.688, 8.373, 5.223], [7.844, 7.986, 13.987], [7.721, 10.191, 6.286], [8.047, 8.033, 12.372], [3.812, 10.216, 6.532], [1.936, 1.716, 6.043], [5.202, 4.994, 10.387], [1.515, 9.733, 11.147], [5.612, 3.394, 6.636], [0.353, 2.418, 8.133], [10.269, 0.332, 6.639], [8.254, 7.881, 8.46], [9.394, 3.047, 10.224], [8.756, 3.938, 7.895], [3.432, 5.638, 8.343], [9.342, 2.672, 8.726], [2.15, 1.72, 10.731], [2.05, 6.233, 12.4], [4.561, 2.373, 10.274], [3.059, 9.175, 11.004], [6.887, 3.121, 10.829], [8.922, 3.399, 12.644], [1.394, 6.084, 9.829], [0.407, 1.832, 6.594], [3.043, 1.366, 8.312], [9.001, 9.326, 8.443], [4.945, 4.82, 6.213], [0.233, 7.231, 5.544], [9.976, 6.438, 11.569], [9.237, 6.753, 5.983], [3.239, 7.887, 10.024], [8.638, 3.799, 6.268], [2.546, 6.866, 8.968], [3.883, 5.871, 6.788], [1.753, 7.31, 6.07], [0.909, 5.733, 11.357], [7.444, 3.872, 12.175], [3.926, 10.343, 10.283], [9.83, 2.774, 5.767], [2.514, 5.866, 5.892], [5.71, 3.415, 8.241], [10.416, 1.426, 11.878], [1.176, 1.258, 14.578], [7.04, 8.724, 6.066], [6.604, 3.336, 13.494], [9.176, 7.456, 14.732], [8.46, 1.379, 8.248], [5.604, 3.531, 9.876], [7.696, 9.602, 14.493], [4.424, 7.41, 6.813], [8.398, 6.77, 11.419], [5.634, 8.903, 5.262], [3.641, 9.224, 14.121], [10.108, 3.006, 11.648], [9.16, 6.843, 7.606], [8.917, 5.226, 5.555], [3.443, 1.331, 9.858], [8.027, 7.275, 9.921], [3.354, 1.25, 6.744], [6.888, 8.104, 7.588], [7.55, 5.452, 11.838], [7.098, 3.296, 5.971], [4.581, 2.198, 6.232], [8.854, 0.055, 7.398], [0.608, 2.755, 14.414], [1.99, 0.823, 13.236], [1.863, 7.658, 7.69], [4.526, 8.062, 14.687], [3.606, 8.983, 12.499], [1.365, 0.745, 11.742], [8.114, 7.74, 5.32], [8.964, 1.486, 23.558], [6.396, 1.424, 18.39], [7.764, 4.932, 19.899], [6.155, 1.484, 23.609], [8.965, 4.989, 23.556], [7.819, 8.459, 19.91], [1.225, 3.235, 21.797], [3.72, 8.485, 23.56], [6.388, 7.898, 16.625], [10.293, 4.935, 19.486], [3.609, 6.796, 19.349], [10.259, 10.233, 23.185], [7.769, 10.188, 17.843], [3.515, 3.393, 19.423], [3.715, 1.491, 23.554], [2.642, 5.04, 20.075], [7.592, 1.486, 22.086], [6.546, 1.284, 16.225], [3.756, 6.734, 21.6], [2.194, 1.335, 15.865], [8.971, 8.487, 23.559], [2.298, 3.297, 17.789], [2.272, 6.603, 17.868], [3.712, 4.989, 23.56], [6.154, 4.984, 23.61], [3.75, 3.242, 21.6], [6.982, 3.408, 15.633], [5.009, 6.736, 23.185], [6.276, 4.865, 18.44], [2.344, 4.987, 22.084], [8.604, 0.292, 15.991], [9.431, 6.73, 19.559], [6.312, 8.533, 18.474], [6.475, 3.236, 21.796], [10.262, 6.736, 23.181], [10.354, 1.503, 19.611], [4.42, 10.689, 14.456], [5.744, 6.693, 19.208], [10.317, 8.511, 19.462], [9.001, 3.234, 21.602], [9.162, 3.313, 19.386], [1.216, 1.583, 18.122], [7.592, 4.986, 22.085], [3.57, 10.089, 19.328], [9.004, 10.234, 21.601], [0.905, 4.986, 23.607], [7.798, 1.497, 19.888], [9.242, 10.145, 19.433], [0.905, 1.485, 23.613], [6.161, 8.487, 23.611], [6.478, 10.235, 21.793], [5.004, 3.236, 23.183], [10.205, 2.911, 17.466], [5.618, 10.311, 19.354], [6.48, 6.737, 21.799], [5.012, 10.234, 23.184], [1.228, 10.236, 21.797], [3.755, 10.232, 21.602], [8.721, 6.568, 17.669], [9.005, 6.737, 21.599], [6.313, 5.119, 16.448], [2.347, 8.487, 22.085], [2.341, 1.486, 22.086], [2.585, 1.509, 19.813], [7.575, 3.229, 17.786], [1.231, 6.738, 21.791], [4.296, 8.508, 18.264], [10.255, 3.234, 23.186], [4.324, 1.2, 17.742], [7.596, 8.486, 22.086], [0.911, 8.484, 23.608], [2.615, 8.463, 20.058], [2.63, 5.205, 16.885], [0.685, 5.174, 16.097], [0.329, 7.953, 16.626], [10.169, 0.121, 17.389], [10.134, 3.591, 15.763], [8.744, 4.731, 15.49], [6.381, 0.921, 13.704], [4.837, 2.987, 15.534], [3.752, 5.494, 11.637], [3.796, 5.731, 15.688], [9.729, 6.464, 16.166], [2.276, 9.235, 14.98], [0.033, 0.139, 14.982], [8.688, 2.163, 15.369], [6.72, 6.843, 14.196], [2.062, 10.178, 17.895], [0.768, 4.114, 11.595], [1.111, 9.479, 16.406], [5.502, 3.089, 19.239], [4.171, 1.462, 15.964], [5.469, 6.782, 15.549], [4.218, 4.962, 18.191]]}, "run_times": ["melt and quench of 2 cells with the learned potential PET-MAD, 64 runs (166 atoms): 3,304 to 5,383 s each on 4 vCPUs (AMD EPYC, Intel Xeon).", "r²SCAN relaxation, 123 runs (166 atoms): 114 to 1,283 s each on 16 vCPUs (AMD EPYC, Intel Xeon).", "HSE06 single point, 4 runs (166 atoms): 434 to 530 s each on 16 vCPUs (AMD EPYC)."]}